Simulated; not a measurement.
{"series": "on several surfaces: BH₃ monomer dissociates at its bond to H", "what_changes": "the surface", "about": "These values are gathered from the members' own records, and the series may have further members that aren't given here. A pair of members is compared in the methods that have both. The methods disagree on it if two put it in opposite orders, each by more than any stated margin, and it's otherwise too close to tell if one is within that margin. Signs are counted likewise. A percentage is null where the mean size is within the margin. Agreement between methods doesn't show that they're right.", "quantities": [{"quantity": "the barrier from the lowest earlier minimum on the surface to the saddle, in eV", "methods_and_checks": [{"for": ["bare Al(111)", "bare Cu(111)", "bare Ir(111)", "bare Mo(110)", "bare Pt(111)", "bare Rh(111)", "bare Ru(0001)", "bare Ta(110)", "bare TiN(100)", "bare W(110)", "bare cubic TaN(100), distorted"], "about": "Plane-wave PAW DFT on slabs in the DFT code, with no zero-point terms. A learned potential proposed the structures, r²SCAN+rVV10 converged them, and any other method is a single point on those. This sort of step missed our check against measurements. Against 10 barriers from the gas to the dissociation of H₂, CH₄ and NH₃ on elemental metals, derived from experiments, r²SCAN+rVV10 was off by 0.34 eV on average (55% of their mean size), and too low in 9. Of 24 differences over 0.3 eV between those cases, r²SCAN+rVV10 had the right sign in 24, and was off by 0.26 eV (35%) on average. Most of the references are for a rigid face, where ours relaxes. That of H₂ on Ru is on the way in from the gas, where ours is a later saddle. No precursor was checked. RPBE has no dispersion term, so can put a state that dispersion binds, as it does a large adsorbed molecule, far too high. The methods' agreement is therefore also counted without it."}, {"for": ["bare Co(0001)"], "about": "Plane-wave PAW DFT on slabs in the DFT code, with no zero-point terms. A learned potential proposed the structures, r²SCAN+rVV10 converged them, and any other method is a single point on those. This sort of step missed our check against measurements. Against 10 barriers from the gas to the dissociation of H₂, CH₄ and NH₃ on elemental metals, derived from experiments, r²SCAN+rVV10 was off by 0.34 eV on average (55% of their mean size), and too low in 9. Of 24 differences over 0.3 eV between those cases, r²SCAN+rVV10 had the right sign in 24, and was off by 0.26 eV (35%) on average. Most of the references are for a rigid face, where ours relaxes. That of H₂ on Ru is on the way in from the gas, where ours is a later saddle. No precursor was checked. The methods' agreement is therefore also counted without them."}], "members": [{"member": "bare Al(111)", "r²SCAN+rVV10": 1.28, "rev-vdW-DF2": 1.18, "RPBE": 1.22}, {"member": "bare Co(0001)", "r²SCAN+rVV10": 0.29, "rev-vdW-DF2": 0.3, "RPBE": 0.25}, {"member": "bare Cu(111)", "r²SCAN+rVV10": 0.59, "rev-vdW-DF2": 0.59, "RPBE": 0.58}, {"member": "bare Ir(111)", "note": "A path with no barrier was found."}, {"member": "bare Mo(110)", "r²SCAN+rVV10": 0.35, "rev-vdW-DF2": 0.39, "RPBE": 0.35}, {"member": "bare Pt(111)", "note": "A path with no barrier was found."}, {"member": "bare Rh(111)", "note": "Only a later part of the step has a saddle."}, {"member": "bare Ru(0001)", "r²SCAN+rVV10": 0.29, "rev-vdW-DF2": 0.31, "RPBE": 0.34}, {"member": "bare Ta(110)", "r²SCAN+rVV10": 0.09, "rev-vdW-DF2": 0.08, "RPBE": 0.07}, {"member": "bare TiN(100)", "note": "The program warned of one of its states in RPBE.", "r²SCAN+rVV10": 1.56, "rev-vdW-DF2": 1.52, "RPBE": 1.61}, {"member": "bare W(110)", "r²SCAN+rVV10": 0.33, "rev-vdW-DF2": 0.39, "RPBE": 0.32}, {"member": "bare cubic TaN(100), distorted", "note": "Its own record lists a doubt. The program warned of one of its states in rev-vdW-DF2 and RPBE.", "r²SCAN+rVV10": 0.8, "rev-vdW-DF2": 0.84, "RPBE": 0.76}], "agreement": {"margin": 0.03, "rev-vdW-DF2 against r²SCAN+rVV10": {"on_each_member's_sign": {"agree": 9, "disagree": 0}, "on_each_pair's_order": {"agree": 34, "disagree": 0, "too_close_to_tell": 2}, "mean_difference": 0.00222, "mean_absolute_difference_as_percent_of_the_mean_size": 5.7, "mean_absolute_difference_in_changes_between_members_as_percent_of_their_mean_size": 9.9}, "RPBE against r²SCAN+rVV10": {"on_each_member's_sign": {"agree": 9, "disagree": 0}, "on_each_pair's_order": {"agree": 32, "disagree": 0, "too_close_to_tell": 4}, "mean_difference": -0.00889, "mean_absolute_difference_as_percent_of_the_mean_size": 5.0, "mean_absolute_difference_in_changes_between_members_as_percent_of_their_mean_size": 7.9}}}, {"quantity": "the largest rise on the whole way from the reactants to the products, any desorption included, in eV", "methods_and_checks": [{"for": ["bare Al(111)", "bare Cu(111)", "bare Ir(111)", "bare Mo(110)", "bare Pt(111)", "bare Rh(111)", "bare Ru(0001)", "bare Ta(110)", "bare TiN(100)", "bare W(110)", "bare cubic TaN(100), distorted"], "about": "Plane-wave PAW DFT on slabs in the DFT code, with no zero-point terms. A learned potential proposed the structures, r²SCAN+rVV10 converged them, and any other method is a single point on those. This sort of step missed our check against measurements. Against 10 barriers from the gas to the dissociation of H₂, CH₄ and NH₃ on elemental metals, derived from experiments, r²SCAN+rVV10 was off by 0.34 eV on average (55% of their mean size), and too low in 9. Of 24 differences over 0.3 eV between those cases, r²SCAN+rVV10 had the right sign in 24, and was off by 0.26 eV (35%) on average. Most of the references are for a rigid face, where ours relaxes. That of H₂ on Ru is on the way in from the gas, where ours is a later saddle. No precursor was checked. RPBE has no dispersion term, so can put a state that dispersion binds, as it does a large adsorbed molecule, far too high. The methods' agreement is therefore also counted without it."}, {"for": ["bare Co(0001)"], "about": "Plane-wave PAW DFT on slabs in the DFT code, with no zero-point terms. A learned potential proposed the structures, r²SCAN+rVV10 converged them, and any other method is a single point on those. This sort of step missed our check against measurements. Against 10 barriers from the gas to the dissociation of H₂, CH₄ and NH₃ on elemental metals, derived from experiments, r²SCAN+rVV10 was off by 0.34 eV on average (55% of their mean size), and too low in 9. Of 24 differences over 0.3 eV between those cases, r²SCAN+rVV10 had the right sign in 24, and was off by 0.26 eV (35%) on average. Most of the references are for a rigid face, where ours relaxes. That of H₂ on Ru is on the way in from the gas, where ours is a later saddle. No precursor was checked. The methods' agreement is therefore also counted without them."}], "members": [{"member": "bare Al(111)", "r²SCAN+rVV10": 1.28, "rev-vdW-DF2": 1.18, "RPBE": 1.22}, {"member": "bare Co(0001)", "r²SCAN+rVV10": 0.29, "rev-vdW-DF2": 0.3, "RPBE": 0.25}, {"member": "bare Cu(111)", "r²SCAN+rVV10": 0.59, "rev-vdW-DF2": 0.59, "RPBE": 0.58}, {"member": "bare Ir(111)", "note": "A path with no barrier was found. The rise from the adsorbed complex is unknown."}, {"member": "bare Mo(110)", "r²SCAN+rVV10": 0.35, "rev-vdW-DF2": 0.39, "RPBE": 0.35}, {"member": "bare Pt(111)", "note": "A path with no barrier was found. The rise from the adsorbed complex is unknown."}, {"member": "bare Rh(111)", "note": "Only a later part of the step has a saddle."}, {"member": "bare Ru(0001)", "r²SCAN+rVV10": 0.29, "rev-vdW-DF2": 0.31, "RPBE": 0.34}, {"member": "bare Ta(110)", "r²SCAN+rVV10": 0.09, "rev-vdW-DF2": 0.08, "RPBE": 0.07}, {"member": "bare TiN(100)", "note": "The program warned of one of its states in RPBE.", "r²SCAN+rVV10": 1.56, "rev-vdW-DF2": 1.52, "RPBE": 1.61}, {"member": "bare W(110)", "r²SCAN+rVV10": 0.33, "rev-vdW-DF2": 0.39, "RPBE": 0.32}, {"member": "bare cubic TaN(100), distorted", "note": "Its own record lists a doubt. The program warned of one of its states in rev-vdW-DF2 and RPBE.", "r²SCAN+rVV10": 0.8, "rev-vdW-DF2": 0.84, "RPBE": 0.76}], "agreement": {"margin": 0.03, "rev-vdW-DF2 against r²SCAN+rVV10": {"on_each_member's_sign": {"agree": 9, "disagree": 0}, "on_each_pair's_order": {"agree": 34, "disagree": 0, "too_close_to_tell": 2}, "mean_difference": 0.00222, "mean_absolute_difference_as_percent_of_the_mean_size": 5.7, "mean_absolute_difference_in_changes_between_members_as_percent_of_their_mean_size": 9.9}, "RPBE against r²SCAN+rVV10": {"on_each_member's_sign": {"agree": 9, "disagree": 0}, "on_each_pair's_order": {"agree": 32, "disagree": 0, "too_close_to_tell": 4}, "mean_difference": -0.00889, "mean_absolute_difference_as_percent_of_the_mean_size": 5.0, "mean_absolute_difference_in_changes_between_members_as_percent_of_their_mean_size": 7.9}}}, {"quantity": "the saddle's energy from the gas, in eV", "methods_and_checks": [{"for": ["bare Al(111)", "bare Cu(111)", "bare Ir(111)", "bare Mo(110)", "bare Pt(111)", "bare Rh(111)", "bare Ru(0001)", "bare Ta(110)", "bare TiN(100)", "bare W(110)", "bare cubic TaN(100), distorted"], "about": "Plane-wave PAW DFT on slabs in the DFT code, with no zero-point terms. A learned potential proposed the structures, r²SCAN+rVV10 converged them, and any other method is a single point on those. This sort of step missed our check against measurements. Against 10 barriers from the gas to the dissociation of H₂, CH₄ and NH₃ on elemental metals, derived from experiments, r²SCAN+rVV10 was off by 0.34 eV on average (55% of their mean size), and too low in 9. Of 24 differences over 0.3 eV between those cases, r²SCAN+rVV10 had the right sign in 24, and was off by 0.26 eV (35%) on average. Most of the references are for a rigid face, where ours relaxes. That of H₂ on Ru is on the way in from the gas, where ours is a later saddle. No precursor was checked. RPBE has no dispersion term, so can put a state that dispersion binds, as it does a large adsorbed molecule, far too high. The methods' agreement is therefore also counted without it."}, {"for": ["bare Co(0001)"], "about": "Plane-wave PAW DFT on slabs in the DFT code, with no zero-point terms. A learned potential proposed the structures, r²SCAN+rVV10 converged them, and any other method is a single point on those. This sort of step missed our check against measurements. Against 10 barriers from the gas to the dissociation of H₂, CH₄ and NH₃ on elemental metals, derived from experiments, r²SCAN+rVV10 was off by 0.34 eV on average (55% of their mean size), and too low in 9. Of 24 differences over 0.3 eV between those cases, r²SCAN+rVV10 had the right sign in 24, and was off by 0.26 eV (35%) on average. Most of the references are for a rigid face, where ours relaxes. That of H₂ on Ru is on the way in from the gas, where ours is a later saddle. No precursor was checked. The methods' agreement is therefore also counted without them."}], "members": [{"member": "bare Al(111)", "r²SCAN+rVV10": -0.33, "rev-vdW-DF2": -0.28, "RPBE": 0.15}, {"member": "bare Co(0001)", "r²SCAN+rVV10": -2.12, "rev-vdW-DF2": -1.98, "RPBE": -1.38}, {"member": "bare Cu(111)", "r²SCAN+rVV10": -1.11, "rev-vdW-DF2": -0.76, "RPBE": -0.22}, {"member": "bare Ir(111)", "note": "A path with no barrier was found."}, {"member": "bare Mo(110)", "r²SCAN+rVV10": -2.83, "rev-vdW-DF2": -2.58, "RPBE": -2.08}, {"member": "bare Pt(111)", "note": "A path with no barrier was found."}, {"member": "bare Rh(111)", "note": "Only a later part of the step has a saddle."}, {"member": "bare Ru(0001)", "r²SCAN+rVV10": -3.0, "rev-vdW-DF2": -2.64, "RPBE": -1.98}, {"member": "bare Ta(110)", "r²SCAN+rVV10": -3.09, "rev-vdW-DF2": -2.7, "RPBE": -2.26}, {"member": "bare TiN(100)", "rev-vdW-DF2": -0.83, "RPBE": -0.12}, {"member": "bare W(110)", "r²SCAN+rVV10": -3.11, "rev-vdW-DF2": -2.74, "RPBE": -2.29}, {"member": "bare cubic TaN(100), distorted", "note": "Its own record lists a doubt. The program warned of one of its states in rev-vdW-DF2 and RPBE.", "r²SCAN+rVV10": -2.06, "rev-vdW-DF2": -1.76, "RPBE": -1.35}]}, {"quantity": "the adsorption energy, in eV", "methods_and_checks": [{"for": ["bare Al(111)", "bare Cu(111)", "bare Ir(111)", "bare Mo(110)", "bare Pt(111)", "bare Rh(111)", "bare Ru(0001)", "bare Ta(110)", "bare TiN(100)", "bare W(110)", "bare cubic TaN(100), distorted"], "about": "Plane-wave PAW DFT on slabs in the DFT code, with no zero-point terms. A learned potential proposed the structures, r²SCAN+rVV10 converged them, and any other method is a single point on those. This sort of step missed our check against measurements. Against 10 barriers from the gas to the dissociation of H₂, CH₄ and NH₃ on elemental metals, derived from experiments, r²SCAN+rVV10 was off by 0.34 eV on average (55% of their mean size), and too low in 9. Of 24 differences over 0.3 eV between those cases, r²SCAN+rVV10 had the right sign in 24, and was off by 0.26 eV (35%) on average. Most of the references are for a rigid face, where ours relaxes. That of H₂ on Ru is on the way in from the gas, where ours is a later saddle. No precursor was checked. RPBE has no dispersion term, so can put a state that dispersion binds, as it does a large adsorbed molecule, far too high. The methods' agreement is therefore also counted without it."}, {"for": ["bare Co(0001)"], "about": "Plane-wave PAW DFT on slabs in the DFT code, with no zero-point terms. A learned potential proposed the structures, r²SCAN+rVV10 converged them, and any other method is a single point on those. This sort of step missed our check against measurements. Against 10 barriers from the gas to the dissociation of H₂, CH₄ and NH₃ on elemental metals, derived from experiments, r²SCAN+rVV10 was off by 0.34 eV on average (55% of their mean size), and too low in 9. Of 24 differences over 0.3 eV between those cases, r²SCAN+rVV10 had the right sign in 24, and was off by 0.26 eV (35%) on average. Most of the references are for a rigid face, where ours relaxes. That of H₂ on Ru is on the way in from the gas, where ours is a later saddle. No precursor was checked. The methods' agreement is therefore also counted without them."}], "members": [{"member": "bare Al(111)", "r²SCAN+rVV10": -1.6, "rev-vdW-DF2": -1.46, "RPBE": -1.07}, {"member": "bare Co(0001)", "r²SCAN+rVV10": -2.41, "rev-vdW-DF2": -2.28, "RPBE": -1.63}, {"member": "bare Cu(111)", "r²SCAN+rVV10": -1.69, "rev-vdW-DF2": -1.35, "RPBE": -0.8}, {"member": "bare Ir(111)", "note": "Its own record lists a doubt.", "r²SCAN+rVV10": -2.96, "rev-vdW-DF2": -2.54, "RPBE": -1.92}, {"member": "bare Mo(110)", "r²SCAN+rVV10": -3.18, "rev-vdW-DF2": -2.97, "RPBE": -2.43}, {"member": "bare Pt(111)", "note": "Its own record lists a doubt.", "r²SCAN+rVV10": -2.63, "rev-vdW-DF2": -2.22, "RPBE": -1.56}, {"member": "bare Rh(111)", "note": "Its own record lists a doubt. Its path starts with one bond already parted, for which no saddle was located.", "r²SCAN+rVV10": -2.97, "rev-vdW-DF2": -2.63, "RPBE": -1.96}, {"member": "bare Ru(0001)", "r²SCAN+rVV10": -3.29, "rev-vdW-DF2": -2.95, "RPBE": -2.31}, {"member": "bare Ta(110)", "r²SCAN+rVV10": -3.18, "rev-vdW-DF2": -2.78, "RPBE": -2.34}, {"member": "bare TiN(100)", "note": "The program warned of one of its states in RPBE.", "r²SCAN+rVV10": -2.53, "rev-vdW-DF2": -2.35, "RPBE": -1.73}, {"member": "bare W(110)", "r²SCAN+rVV10": -3.45, "rev-vdW-DF2": -3.13, "RPBE": -2.6}, {"member": "bare cubic TaN(100), distorted", "note": "Its own record lists a doubt. The program warned of one of its states in rev-vdW-DF2 and RPBE.", "r²SCAN+rVV10": -2.86, "rev-vdW-DF2": -2.6, "RPBE": -2.11}], "agreement": {"margin": 0.03, "rev-vdW-DF2 against r²SCAN+rVV10": {"on_each_member's_sign": {"agree": 12, "disagree": 0}, "on_each_pair's_order": {"agree": 58, "disagree": 4, "too_close_to_tell": 4}, "mean_difference": 0.291, "mean_absolute_difference_as_percent_of_the_mean_size": 10.7, "mean_absolute_difference_in_changes_between_members_as_percent_of_their_mean_size": 18.1}, "RPBE against r²SCAN+rVV10": {"on_each_member's_sign": {"agree": 12, "disagree": 0}, "on_each_pair's_order": {"agree": 57, "disagree": 6, "too_close_to_tell": 3}, "mean_difference": 0.858, "mean_absolute_difference_as_percent_of_the_mean_size": 31.4, "mean_absolute_difference_in_changes_between_members_as_percent_of_their_mean_size": 26.2}}}, {"quantity": "the reaction energy, in eV", "methods_and_checks": [{"for": ["bare Al(111)", "bare Cu(111)", "bare Ir(111)", "bare Mo(110)", "bare Pt(111)", "bare Rh(111)", "bare Ru(0001)", "bare Ta(110)", "bare TiN(100)", "bare W(110)", "bare cubic TaN(100), distorted"], "about": "Plane-wave PAW DFT on slabs in the DFT code, with no zero-point terms. A learned potential proposed the structures, r²SCAN+rVV10 converged them, and any other method is a single point on those. This sort of step missed our check against measurements. Against 10 barriers from the gas to the dissociation of H₂, CH₄ and NH₃ on elemental metals, derived from experiments, r²SCAN+rVV10 was off by 0.34 eV on average (55% of their mean size), and too low in 9. Of 24 differences over 0.3 eV between those cases, r²SCAN+rVV10 had the right sign in 24, and was off by 0.26 eV (35%) on average. Most of the references are for a rigid face, where ours relaxes. That of H₂ on Ru is on the way in from the gas, where ours is a later saddle. No precursor was checked. RPBE has no dispersion term, so can put a state that dispersion binds, as it does a large adsorbed molecule, far too high. The methods' agreement is therefore also counted without it."}, {"for": ["bare Co(0001)"], "about": "Plane-wave PAW DFT on slabs in the DFT code, with no zero-point terms. A learned potential proposed the structures, r²SCAN+rVV10 converged them, and any other method is a single point on those. This sort of step missed our check against measurements. Against 10 barriers from the gas to the dissociation of H₂, CH₄ and NH₃ on elemental metals, derived from experiments, r²SCAN+rVV10 was off by 0.34 eV on average (55% of their mean size), and too low in 9. Of 24 differences over 0.3 eV between those cases, r²SCAN+rVV10 had the right sign in 24, and was off by 0.26 eV (35%) on average. Most of the references are for a rigid face, where ours relaxes. That of H₂ on Ru is on the way in from the gas, where ours is a later saddle. No precursor was checked. The methods' agreement is therefore also counted without them."}], "members": [{"member": "bare Al(111)", "r²SCAN+rVV10": -0.74, "rev-vdW-DF2": -0.66, "RPBE": -0.19}, {"member": "bare Co(0001)", "r²SCAN+rVV10": -2.4, "rev-vdW-DF2": -2.23, "RPBE": -1.62}, {"member": "bare Cu(111)", "r²SCAN+rVV10": -1.33, "rev-vdW-DF2": -0.95, "RPBE": -0.41}, {"member": "bare Ir(111)", "note": "Other bonds changed too, so its value isn't this step's."}, {"member": "bare Mo(110)", "r²SCAN+rVV10": -3.49, "rev-vdW-DF2": -3.18, "RPBE": -2.63}, {"member": "bare Pt(111)", "note": "Other bonds changed too, so its value isn't this step's."}, {"member": "bare Rh(111)", "note": "Other bonds changed too, so its value isn't this step's."}, {"member": "bare Ru(0001)", "r²SCAN+rVV10": -3.22, "rev-vdW-DF2": -2.85, "RPBE": -2.17}, {"member": "bare Ta(110)", "r²SCAN+rVV10": -3.92, "rev-vdW-DF2": -3.4, "RPBE": -2.99}, {"member": "bare TiN(100)", "r²SCAN+rVV10": -1.39, "rev-vdW-DF2": -1.17, "RPBE": -0.52}, {"member": "bare W(110)", "r²SCAN+rVV10": -3.85, "rev-vdW-DF2": -3.37, "RPBE": -2.87}, {"member": "bare cubic TaN(100), distorted", "note": "Its own record lists a doubt. In RPBE another of its products lies lower.", "r²SCAN+rVV10": -2.22, "rev-vdW-DF2": -1.88, "RPBE": -1.23}], "agreement": {"margin": 0.03, "rev-vdW-DF2 against r²SCAN+rVV10": {"on_each_member's_sign": {"agree": 9, "disagree": 0}, "on_each_pair's_order": {"agree": 35, "disagree": 0, "too_close_to_tell": 1}, "mean_difference": 0.319, "mean_absolute_difference_as_percent_of_the_mean_size": 12.7, "mean_absolute_difference_in_changes_between_members_as_percent_of_their_mean_size": 12.0}, "RPBE against r²SCAN+rVV10": {"on_each_member's_sign": {"agree": 9, "disagree": 0}, "on_each_pair's_order": {"agree": 36, "disagree": 0}, "mean_difference": 0.881, "mean_absolute_difference_as_percent_of_the_mean_size": 35.2, "mean_absolute_difference_in_changes_between_members_as_percent_of_their_mean_size": 11.5}}}]}